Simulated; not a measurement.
{"formula": "LiNb6Cl19", "space_group": "Pmma", "property": "point defect", "of": {"defect": "Li vacancy"}, "method": {"name": "r²SCAN+rVV10 supercell at one k-point, searched from several starting structures in PBEsol, corrected for its size, and set against HSE06's band edges", "program": "VASP 6.6.1, with our DFT code for the band edges and the permittivity, and pydefect 0.10.1 for the correction"}, "notes": ["Charges from +3 to −1 were calculated, in a supercell of 104 atoms whose images lie 9.3 Å apart. There, at one mean-value k-point, away from Γ, VASP relaxed eleven defect structures with PBEsol, and then, with r²SCAN+rVV10, the best at each charge that the defect held. A relaxation stops, often at its first step in the second functional, once it is predicted to gain under 4 meV more in the first or 8 meV in the second, and that gain is counted. One that runs out of steps may have up to 50 meV left. The size correction (after Kumagai and Oba) uses a static permittivity of 4.1 to 7.5 by axis."], "caution": "Some of these results are doubtful; see the notes after them.", "values": {"host_band_gap_eV": 1.68, "stable_charges": [0, -1], "transition_levels": [{"charges": "0/-1", "above_valence_band_eV": 0.25, "below_conduction_band_eV": 1.43}], "formation_energy_with_fermi_level_at_valence_band_top_eV": {"0": 1.05, "-1": 1.3}, "formation_energy_with_fermi_level_in_mid_gap_eV": 0.46, "growth_for_these_energies": {"favours_the_defect": "most", "chemical_potentials_from_elements_at_0_K_eV": {"Li": -3.13}, "in_equilibrium_with": ["solid Nb₃Cl₈ from the Materials Project", "solid NbCl₄ from the Materials Project"]}, "opposite_growth": {"chemical_potentials_from_elements_at_0_K_eV": {"Li": -2.53}, "in_equilibrium_with": ["solid LiCl from the Materials Project", "solid Nb₃Cl₈ from the Materials Project"], "adds_to_formation_energy_eV": 0.61}, "unpaired_electrons": {"0": 1, "-1": 0}}, "structure": {"cell": {"a": 28.051, "b": 6.772, "c": 6.411}, "sites": [["Li", "2a", 0, 0, 0], ["Nb", "4j", 0.1893, 0.5, 0.2832], ["Nb", "8l", 0.1057, 0.2879, 0.1561], ["Cl", "2f", 0.25, 0.5, 0.5806], ["Cl", "4i", 0.0557, 0, 0.3099], ["Cl", "4i", 0.1534, 0, 0.0119], ["Cl", "4j", 0.0505, 0.5, 0.3373], ["Cl", "4j", 0.1547, 0.5, 0.9345], ["Cl", "4k", 0.25, 0.2619, 0.1356], ["Cl", "8l", 0.0552, 0.2539, 0.8573], ["Cl", "8l", 0.1507, 0.2456, 0.4795]], "relaxed_in": "r²SCAN+rVV10", "starting_structure": "a measured one from the Crystallography Open Database"}, "ground_state": {"method": "r²SCAN+rVV10", "program": "our DFT code", "energy_above_hull_meV_per_atom": 0, "magnetic_order": "none"}, "notes_on_the_results": {"notes": ["Aligned by the mean electrostatic potential, HSE06's valence-band top lies 0.39 eV below r²SCAN+rVV10's, and its conduction-band bottom 0.35 eV above r²SCAN+rVV10's, whose gap is 0.94 eV with the supercell's settings. Unless it is said below, a deep level stays put while those edges move, so its depth changes by that edge's shift.", "At a charge of 0 the hole has a wide orbital made of the band's own states, so that hole's energy is counted from the valence-band top, and moves with it from r²SCAN to HSE06.", "At a charge of 0, with one unpaired electron and 71% of the atoms' spin on eight Nb, its 6 nearest Cl (at first 2.49 to 2.53 Å away) move by under 0.05 Å on average. At a charge of −1, its 6 nearest Cl (at first 2.49 to 2.53 Å away) move by under 0.05 Å on average.", "The following capture's numbers are only for information, and aren't settled, since a carrier has a wide orbital, which so small a cell confines. At a charge of 0 the defect can capture an electron from the conduction-band bottom, which frees 1.43 eV. The atoms then move, by 1.1 amu^½ Å in mass-weighted distance, and give 0.04 eV to phonons, so the emission peaks at 1.39 eV. They relax too little within the cell for the phonons' energy to be told from noise, but by a classical estimate the band is 0.11 eV wide at half its height at 300 K. As it came, that energy is 35 meV, for a Huang–Rhys factor of 1.3, which is only for information. The two states' parabolas cross 11.1 eV up, which is the classical barrier to capture without light. Any error in HSE06's gap passes into these energies.", "Cl₂ is taken as no richer than at 1000 K and 1 bar, and all else is at 0 K. With the Fermi level less than 0.38 eV below the conduction-band bottom its energy is below zero, so it would form until it had pushed the Fermi level back.", "The remaining notes are on the crystal's structure and ground state.", "At its size, the gap in r²SCAN+rVV10 is typically 20 to 40% too narrow, by our tests, and can be under half the real one."], "on_the_method": {"known_error": "This sort of defect wasn't checked systematically, but donors' levels deeper than 0.1 eV were 0.4 eV from measured ones on average, and anion vacancies' 0.6 eV; formation energies were 0.5 eV off for Schottky and Frenkel pairs, nearly all in halides, and a like calculation of neutral oxygen vacancies was 0.8 eV off."}}, "run_times": {"this_property": ["Our DFT code, r²SCAN single point, 2 runs (52 atoms): 12 s (12 k-points) and 36 s (32 k-points) on 16 vCPUs (AMD EPYC).", "Our DFT code, r²SCAN single point with band energies, 4 runs (52 atoms): from 22 s (25 k-points, bands at 4 k-points) to 43 s (24 k-points, bands at 62 k-points) on 16 vCPUs, summing to 2.3 min.", "Our DFT code, HSE06 single point with band energies (52 atoms, 9 k-points, bands at 2 k-points): 10 min on 32 vCPUs (Intel Xeon).", "Our DFT code, r²SCAN DFPT Γ-point phonons, permittivity and Born charges with their ground state (52 atoms, 24 k-points, further k-points of its own for the field's response): 15 min on 16 vCPUs (Intel Xeon).", "pydefect, finite-size charge corrections, 12 runs: 2 to 4 s each on 4 vCPUs (AMD EPYC), summing to 39 s.", "Its runs, timed or not, include those on the perfect crystal, and any on an element, but not those behind its hull of competing phases."]}}